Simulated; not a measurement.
{"formula": "K2ReH9", "space_group": "P-62m", "property": "relaxed structure and ground state", "method": {"name": "r²SCAN", "program": "dft", "spin_orbit_shift_from": {"band gap": "r²SCAN+SOC", "formation energy": "r²SCAN+SOC"}, "in_general": "The crystal is relaxed with density functional theory in a plane-wave PAW code, using r²SCAN, a meta-GGA functional, with spin. DFT starts from a learned potential's guess (PET-MAD or PET-OMat) where that lies near the starting structure, and from the starting structure too where the guess goes far. A few collinear magnetic orders are tried wherever a moment survives, and the relaxation keeps the starting symmetry unless such an order lowers it. All this is at 0 K, for perfectly ordered crystals, without zero-point energy, spin–orbit coupling, a Hubbard U or long-range dispersion forces."}, "structure": {"cell": {"a": 9.508, "c": 5.516}, "sites": [["K", "3f", 0.408, 0, 0], ["K", "3g", 0.7372, 0, 0.5], ["Re", "1a", 0, 0, 0], ["Re", "2d", "1/3", "2/3", 0.5], ["H", "3f", 0.8241, 0, 0], ["H", "6i", 0.1271, 0, 0.2155], ["H", "6k", 0.1435, 0.51, 0.5], ["H", "12l", 0.2228, 0.6909, 0.2786]], "relaxed_in": "r²SCAN", "starting_structure": "a measured one from the Crystallography Open Database", "before_relaxation": {"space_group": "P-62m", "cell": {"a": 9.599, "c": 5.549}, "sites": [["K", "3f", 0.4124, 0, 0], ["K", "3g", 0.7373, 0, 0.5], ["Re", "1a", 0, 0, 0], ["Re", "2d", "1/3", "2/3", 0.5], ["H", "3f", 0.825, 0, 0], ["H", "6i", 0.1288, 0, 0.2077], ["H", "6k", 0.1442, 0.5127, 0.5], ["H", "12l", 0.2238, 0.6916, 0.2805]]}}, "values": {"volume_Å3_per_atom": 11.99, "density_g_per_cm3": 3.16, "formation_energy_eV_per_atom": -0.326, "cohesive_energy_eV_per_atom": 2.85, "band_gap_eV": 5.66, "least_direct_gap_eV": 5.75, "formation_energy_with_spin_orbit_eV_per_atom": -0.319, "band_gap_with_spin_orbit_eV": 5.55, "magnetic_order": "none"}, "measured": ["Measured at an unlisted temperature: a = 9.599 Å and c = 5.549 Å (Bronger et al., Zeitschrift für anorganische und allgemeine Chemie 625, 1143, 1999; COD 1520899). The relaxed volume is 2.5% smaller. In the measured cell, the relaxed fractional coordinates put every atom within 0.05 Å of its measured place."], "notes_on_the_results": {"notes": ["Relaxed K₂ReH₉: space group P-62m, 36 atoms in the primitive cell, 11.99 Å³ per atom, 3.16 g/cm³", "Neighbours: K1 has 14 H at 2.90 to 3.01 Å. K2 has 14 H (8 at 2.67, 2 at 2.88 and 4 at 3.08 Å). Re1 and Re2 have 9 H at 1.67 to 1.70 Å [ReH₉ tricapped trigonal prism]. H1 has 1 Re at 1.67 Å and 2 K at 2.88 Å. H2 and H4 have 1 Re at 1.69 to 1.70 Å and 3 K at 2.67 to 2.99 Å. H3 has 1 Re at 1.67 Å and 4 K (2 at 3.01 and 2 at 3.08 Å). The shortest K–Re distance is 3.55 Å.", "Formation energy: −0.326 eV per atom, from bcc K (space group Im-3m), hcp Re (space group P6_3/mmc) and H₂ molecules.", "Magnetism: no moments survive from a start with parallel spins.", "Band gap (r²SCAN): 5.66 eV, indirect, from L to K. The least direct gap is 5.75 eV, at H.", "Band gap in r²SCAN, with spin–orbit coupling: 5.55 eV, against 5.66 eV without it. With it the least direct gap is 5.65 eV.", "In r²SCAN the coupling raises the formation energy by 0.007 eV per atom, to −0.319."]}, "run_times": {"this_calculation": ["The learned potential PET-MAD, first guess at the structure, which DFT may not use (36 atoms): 11 s on 4 vCPUs (AMD EPYC).", "r²SCAN single point, 2 runs (36 atoms): 12 s (16 k-points) and 37 s (36 k-points, spin-polarised) on 4 vCPUs (AMD EPYC).", "r²SCAN single point (36 atoms, 112 k-points): 9 s on 16 vCPUs (AMD EPYC).", "r²SCAN relaxation (36 atoms, 36 k-points, 4 steps): 9 s on 16 vCPUs (AMD EPYC).", "r²SCAN single point with band energies, 2 runs (36 atoms, 36 k-points): 12 s (bands at 34 k-points) and 17 s (bands at 47 k-points) on 16 vCPUs (AMD EPYC).", "r²SCAN+SOC single point with band energies, 2 runs (36 atoms, 16 k-points): 16 s (bands at 10 k-points) and 26 s (with a search for the band edges over many further k-points) on 16 vCPUs (AMD EPYC).", "Together these used 28 vCPU-minutes."]}}